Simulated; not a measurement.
{"film": "amorphous Ga–Zn oxide (Ga:Zn = 1:5)", "defect": "one H in an oxygen vacancy", "method": "Plane-wave PAW DFT in VASP 6.6.1, with the potentials In_d, Ga_d_GW, Zn, O and H, at 450 eV, in a periodic amorphous cell of about 72 metal atoms, made self-consistent at the one k-point (¼, ¼, ¼). Each run begins with a rough one in PBEsol, which in a charged cell gives a BRMIX warning, as it starts from neutral atoms. Every run is a single point at a structure that r²SCAN relaxed in our DFT code, in a cell that a learned potential had quenched. A defect's structure is a minimum from a search about one site. It needn't be the lowest there, nor its charge the stable one. The cell has one defect for about 100 O, and a uniform background cancels any charge. Its O are matched to the perfect film's by the least movement, which also names any vacant site, and a distance from the defect is from the nearest of that site and its H. r²SCAN and LAK are meta-GGAs, and HSE06 is a screened hybrid. A quadrupole coupling, as NMR sees it, is C_Q = eQV_zz/h, where V_zz is the largest principal value in size of the electric field gradient at the nucleus, with the atoms at rest and no spin. η is that tensor's asymmetry, from 0 to 1, and near 1 the sign of C_Q means little. Q is 2.85783 for ²H, −25.58 for ¹⁷O, 772 for ¹¹⁵In, 107 for ⁷¹Ga and 122 for ⁶⁷Zn, in mb (Pyykkö, Mol. Phys. 116, 1328, 2018), the last good to 8%. The cores are frozen, so their polarisation is left out. The atoms described are any H, any hydroxyl's O, the nearest metal to any H on metal and, where electrons are trapped, the nearby metal or pair of metals whose spheres gain most s electrons in r²SCAN. Beside an H, those must also match the metals that hold the electrons in our DFT code. If that leaves no O or no metal, the most changed one is added, which is that within 4 Å whose 1s level the defect moves most, up or down. In, Ga and Zn count as bonded to O within 2.65, 2.35 and 2.5 Å, and to H within 2.45, 2.2 and 2.25, and H to O within 1.3.", "film's_making": "The film is modelled by 7 cubic, periodic and stoichiometric cells of 150 atoms, with no surface and no hydrogen of their own. A learned potential cooled each from a melt, at 30 K/ps from 1,900 to 700 K, at no pressure. Most compositions were cooled more slowly, but those like this one then tend to crystallise. 1 more of this film's cells was dropped for beginning to crystallise. r²SCAN relaxed the cells to zero pressure, though a cube keeps a shear stress of about 1 GPa, and aged them: it put a vacancy (neutral, and +2) or a proton at each O, or a hydride beside each metal atom, relaxed, undid that and relaxed again, and kept any form that was over 0.04 eV lower with no O–O or metal–metal bond. A wider search can still find lower ones. A sputtered or ALD film isn't made so, and its structure may differ.", "known_errors": "Against PySCF's r²SCAN with all electrons in 11 small molecules, the gradients at In, Ga and Zn were on average 10 to 12% too small with the usual potentials, and 2 to 4% with semicore ones, which free the next s and p shells. With either they were about 4% too small at O, and 3% too large at H. In four cells of amorphous InGaZnO₄, semicore potentials raised In's by 10%, Ga's by 9% and Zn's by 4%. No value here is corrected for that. In five defects' cells with the usual potentials, a cutoff of 600 eV or four k-points moved an element's in r²SCAN by under 1% on average. No larger cell was tried, and no second code has repeated a film.", "lab_check": "Against seven measured couplings of Zn, Ga and O in crystalline oxides and hydroxides, r²SCAN's median miss was 20%, which misses our bar of 15%, LAK's 20% and HSE06's 18%. r²SCAN's were 20 to 26% too small at three Ga, 43% at the one Zn, and up to 17% too large at three O. With semicore potentials, which we tried afterwards, its median miss was 18%. We found none at In or H, or in a film.", "series": "Quadrupole couplings: single H atoms in oxygen vacancies in amorphous Ga–Zn oxide (Ga:Zn = 1:5)", "cell": {"name": "cell 2, site 142", "atoms_with_no_defect": "Ga12 Zn60 O78", "side_Å": 12.43, "film's_density_g/cm³": 5.27}, "charge": "−1", "hydrogen_is": "H on metal", "metals_about_the_vacant_site_in_the_perfect_film": "Zn4", "atoms_within_4_Å_of_the_defect_or_described_below,_by_their_numbers_in_this_cell,_xyz_in_Å": "the vacant site: -1.22 -1.02 -0.94; H 149: 0.00 0.00 0.00; Zn 29: -1.03 0.18 -1.70; Zn 55: -1.33 -2.34 -1.91; Zn 36: 0.49 -1.62 0.30; Zn 38: 1.36 0.87 0.68; Zn 21: -2.86 -0.72 -0.34; O 78: 2.13 -0.85 0.99; O 143: 0.43 -3.05 -1.14; O 134: -1.17 2.11 -1.39; O 125: -2.70 -1.35 1.55; O 95: -1.33 2.00 1.67; O 114: 0.21 0.20 -3.21; O 138: 1.98 2.10 -0.73; O 87: -2.71 -3.61 -1.43; O 121: -4.39 -1.32 -1.45; Zn 57: 1.84 1.16 -2.53; Zn 60: -2.53 0.56 2.12; O 142: 1.58 1.92 2.26; O 102: -0.04 -3.14 1.42; O 104: -1.31 -2.70 -3.92; Zn 47: 0.44 3.28 -0.94; Zn 70: -2.47 2.42 0.13; O 110: -3.77 0.99 0.53; O 112: -2.75 -0.09 -4.03; O 103: 3.08 -0.21 -1.97; Zn 40: 0.20 -1.49 -4.36; Ga 5: 0.10 2.99 2.23; Zn 19: -1.61 -2.81 2.33; Zn 18: 3.54 -1.39 -0.24; Zn 30: -4.29 0.28 -2.86; Ga 7: -4.24 -3.10 -2.22; Ga 1: 0.38 -4.44 0.20", "about_this_form": ["A wider search in r²SCAN has since found a lower form at this site and charge.", "Its H is bonded as at charge +1, and metals nearby trap the two further electrons. Except in Ga-rich films with no In, such forms nearly always lie over their site's form at +1 in HSE06, even with the Fermi level at the conduction edge."], "nuclei": [{"nucleus": "²H of atom 149", "is": "an H on metal", "neighbours_(and_how_many_O_each_metal_has)": "Zn at 1.72 Å (3 O), Zn at 1.75 Å (3 O), Zn at 2.00 Å (2 O); nearest O at 2.49 and 2.79 Å", "C_Q_MHz": {"r²SCAN": -0.038, "LAK": -0.04, "HSE06": -0.04}, "η": {"r²SCAN": 0.14, "LAK": 0.13, "HSE06": 0.15}}, {"nucleus": "¹⁷O of atom 78", "is": "the most changed O within 4 Å", "neighbours_(and_how_many_O_each_metal_has)": "Zn at 1.91 Å (3 O), Zn at 1.94 Å (3 O), Zn at 1.95 Å (5 O), Zn at 1.95 Å (4 O)", "from_the_defect_Å": 2.49, "in_the_perfect_film": "Zn at 1.84 Å (3 O), Zn at 1.90 Å (4 O), Zn at 2.06 Å (4 O), Zn at 2.08 Å (5 O)", "moved_from_there_Å": 0.38, "in_the_perfect_film_in_r²SCAN": {"C_Q_MHz": 1.48, "η": 0.6}, "C_Q_MHz": {"r²SCAN": -1.11, "LAK": -1.11, "HSE06": -1.09}, "η": {"r²SCAN": 0.79, "LAK": 0.94, "HSE06": 0.6}}, {"nucleus": "⁶⁷Zn of atom 36", "is": "the nearest metal to an H on metal", "neighbours": "O at 1.94, 1.96 and 2.03 Å; H at 1.72 Å; nearest metal Zn at 2.67 Å", "from_the_defect_Å": 1.72, "in_the_perfect_film": "O at 1.90, 1.95, 1.98 and 2.08 Å; nearest metal Zn at 2.81 Å", "moved_from_there_Å": 0.3, "in_the_perfect_film_in_r²SCAN": {"C_Q_MHz": 27.0, "η": 0.41}, "C_Q_MHz": {"r²SCAN": -22.7, "LAK": -23.0, "HSE06": -23.4}, "η": {"r²SCAN": 0.94, "LAK": 0.95, "HSE06": 0.94}}, {"nucleus": "⁶⁷Zn of atom 29", "is": "a metal with a share of the trapped electrons", "neighbours": "O at 1.95 and 1.96 Å; H at 2.00 Å; nearest metal Zn at 2.46 Å", "from_the_defect_Å": 1.44, "in_the_perfect_film": "O at 1.91, 1.93, 1.95 and 2.05 Å; nearest metal Zn at 2.67 Å", "moved_from_there_Å": 0.57, "s_electrons_gained_in_r²SCAN": 0.1, "in_the_perfect_film_in_r²SCAN": {"C_Q_MHz": 17.2, "η": 0.19}, "C_Q_MHz": {"r²SCAN": 29.7, "LAK": 30.6, "HSE06": 31.2}, "η": {"r²SCAN": 0.56, "LAK": 0.59, "HSE06": 0.6}}, {"nucleus": "⁶⁷Zn of atom 21", "is": "a metal with a share of the trapped electrons", "neighbours": "O at 1.99, 2.00 and 2.12 Å; nearest metal Zn at 2.46 Å", "from_the_defect_Å": 1.77, "in_the_perfect_film": "O at 1.95, 1.95, 1.96 and 2.06 Å; nearest metal Zn at 2.73 Å", "moved_from_there_Å": 0.27, "s_electrons_gained_in_r²SCAN": 0.06, "in_the_perfect_film_in_r²SCAN": {"C_Q_MHz": 22.2, "η": 0.21}, "C_Q_MHz": {"r²SCAN": 17.9, "LAK": 18.7, "HSE06": 18.6}, "η": {"r²SCAN": 0.42, "LAK": 0.41, "HSE06": 0.45}}], "other_atoms_within_4_Å": {"columns": "the atom (and its neighbours), its distance from the defect in Å, C_Q in MHz in the perfect film in r²SCAN, the same here in r²SCAN, LAK and HSE06, and η here in r²SCAN", "rows": ["Zn 55 (3 O, was 4 O) 1.63 14.7 -10.9 -11.1 -11.2 0.45", "Zn 38 (3 O and 1 H, was 3 O) 1.75 58.9 26.3 26.5 26.6 0.50", "O 143 (GaZn3) 2.62 -2.23 -3.12 -2.93 -3.22 0.32", "O 134 (Zn4) 2.78 -1.61 -2.21 -2.04 -2.25 0.78", "O 125 (Zn4) 2.92 1.78 -1.87 -1.73 -1.93 0.51", "O 95 (GaZn2) 2.92 -4.41 -4.77 -4.44 -4.95 0.94", "O 114 (Zn4) 2.95 -2.26 -1.82 -1.74 -1.90 0.85", "O 138 (GaZn3) 2.98 -3.29 -3.39 -3.29 -3.49 0.62", "O 87 (GaZn2) 3.02 -3.60 3.42 -3.19 3.56 0.94", "O 121 (Ga2Zn2) 3.23 2.46 2.30 2.21 2.39 0.86", "Zn 57 (4 O) 3.34 21.2 17.2 17.6 17.3 0.85", "Zn 60 (4 O) 3.35 31.0 30.8 31.4 31.2 0.17", "O 142 (GaZn2) 3.36 4.71 4.72 4.30 4.95 0.58", "O 102 (GaZn2) 3.39 4.03 4.21 3.99 4.35 0.63", "O 104 (GaZn3) 3.42 -2.79 -2.69 -2.56 -2.77 0.66", "Zn 47 (4 O) 3.44 -14.2 -13.4 -13.7 -13.8 0.84", "Zn 70 (4 O) 3.46 -15.6 -15.0 -15.3 -15.8 0.62", "O 110 (Zn4) 3.57 -2.90 -3.01 -2.86 -3.06 0.56", "O 112 (Zn4) 3.57 5.17 3.39 3.32 3.42 0.43", "O 103 (Zn4) 3.66 -3.23 -3.04 -2.90 -3.15 0.17", "Zn 40 (4 O) 3.73 22.6 19.2 19.6 19.4 0.69", "Ga 5 (4 O) 3.73 10.4 11.4 11.3 12.0 0.29", "Zn 19 (4 O) 3.75 -25.7 25.6 25.9 26.1 0.90", "Zn 18 (5 O) 3.81 10.6 -12.4 -12.5 -12.8 0.43", "Zn 30 (4 O) 3.85 -31.7 34.9 35.5 -35.8 0.96", "Ga 7 (4 O) 3.88 29.7 29.7 29.8 30.9 0.62", "Ga 1 (4 O) 3.94 21.0 24.7 24.7 25.5 0.51"]}, "run_times": ["r²SCAN ground state, with core levels and field gradients, in VASP, 2 runs (150 atoms): 541 to 1,635 s each on 16 vCPUs (AMD EPYC, Intel Xeon).", "LAK ground state, with core levels and field gradients, in VASP (150 atoms): 695 s on 16 vCPUs (AMD EPYC).", "HSE06 ground state, with core levels and field gradients, in VASP (150 atoms): 2,632 s on 16 vCPUs (Intel Xeon)."]}